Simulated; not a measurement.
{"formula": "Ca3AuN", "space_group": "Pm-3m", "property": "phonon spectrum", "method": {"name": "harmonic phonons by finite displacements in r²SCAN", "program": "Our DFT code for the forces and phonopy 4.13 for the interpolation, with our own scripts for the force constants and sums", "known_error": "In our tests of r²SCAN, 11 of 136 crystals with a measured structure had an imaginary mode, and in 7 crystals whose lowest mode was at 20i to 73i cm⁻¹, VASP's lay within 9 cm⁻¹ of it."}, "notes": ["The force constants are from frozen waves at 6 distinct wavevectors, on a superlattice that is at least 16 Å across. The softest waves were calculated again with more k-points.", "The electrons are smeared by 0.15 eV, which weakens any anomaly that comes from the Fermi surface.", "The zone's boundary is listed only where a wave doubles the cell.", "In a metal an imaginary mode can depend on the functional: in our test on a compound without moments, one of about 70i cm⁻¹ in r²SCAN was a real 75 in PBEsol.", "The k-points can move a metal's low modes far: in our tests a denser mesh raised one by half in one metal, and made a large imaginary one real in another.", "The dispersion's lines are in the reciprocal axes of the conventional cell, and run from Γ up to the wave that doubles the primitive cell. A point with * is interpolated, which is least sure for the lowest branches, and can make a real mode imaginary.", "A negative frequency is an imaginary one.", "The values leave out spin–orbit coupling."], "caution": "Some of these results are doubtful; see the notes after them.", "structure": {"cell": {"a": 4.804}, "sites": [["Ca", "3c", 0, 0.5, 0.5], ["Au", "1a", 0, 0, 0], ["N", "1b", 0.5, 0.5, 0.5]], "relaxed_in": "r²SCAN", "starting_structure": "a measured one from the Crystallography Open Database"}, "values": {"has_imaginary_modes": true, "most_imaginary_frequency_cm-1": -35, "most_imaginary_at": "R", "highest_frequency_cm-1": 417, "optical_frequencies_at_gamma_cm-1": [70, 70, 70, 125, 125, 125, 259, 259, 259, 331, 331, 331], "frequencies_at_zone_boundary_cm-1": {"R": [-35, -35, -35, 51, 51, 51, 201, 201, 201, 203, 203, 351, 402, 402, 402], "M": [-30, 47, 51, 51, 137, 137, 152, 152, 185, 203, 211, 304, 340, 417, 417], "X": [47, 47, 57, 86, 86, 118, 143, 143, 144, 233, 233, 267, 327, 327, 386]}, "dispersion_cm-1": {"(ζ, 0, 0)": {"ζ = 0": [0, 0, 0, 70, 70, 70, 125, 125, 125, 259, 259, 259, 331, 331, 331], "ζ = 1/8*": [20, 20, 35, 72, 72, 84, 124, 127, 127, 256, 256, 260, 329, 329, 341], "ζ = 1/4*": [36, 36, 49, 77, 77, 115, 122, 133, 133, 247, 247, 262, 328, 328, 362], "ζ = 3/8*": [45, 45, 55, 83, 83, 119, 137, 139, 139, 237, 237, 265, 327, 327, 380], "ζ = 1/2": [47, 47, 57, 86, 86, 118, 143, 143, 144, 233, 233, 267, 327, 327, 386]}, "(ζ, ζ, 0)": {"ζ = 0": [0, 0, 0, 70, 70, 70, 125, 125, 125, 259, 259, 259, 331, 331, 331], "ζ = 1/8*": [28, 31, 42, 75, 78, 93, 120, 129, 133, 253, 253, 260, 329, 339, 343], "ζ = 1/4": [44, 44, 51, 82, 98, 114, 124, 139, 158, 234, 237, 268, 330, 365, 374], "ζ = 3/8*": [41, 47, 51, 51, 128, 133, 134, 148, 178, 213, 221, 292, 336, 400, 405], "ζ = 1/2": [-30, 47, 51, 51, 137, 137, 152, 152, 185, 203, 211, 304, 340, 417, 417]}, "(ζ, ζ, ζ)": {"ζ = 0": [0, 0, 0, 70, 70, 70, 125, 125, 125, 259, 259, 259, 331, 331, 331], "ζ = 1/8*": [34, 34, 46, 79, 79, 104, 115, 135, 135, 250, 250, 259, 340, 341, 341], "ζ = 1/4*": [46, 46, 50, 83, 83, 85, 159, 160, 160, 226, 226, 283, 368, 368, 380], "ζ = 3/8*": [36, 46, 46, 50, 51, 51, 188, 188, 188, 208, 208, 329, 393, 393, 406], "ζ = 1/2": [-35, -35, -35, 51, 51, 51, 201, 201, 201, 203, 203, 351, 402, 402, 402]}}, "density_of_states": {"bin_width_cm-1": 25, "percent_of_modes": [1, 13, 11, 9, 7, 7, 8, 4, 7, 6, 3, 2, 1, 6, 4, 6, 3], "percent_imaginary": 0.7}, "mean_frequency_cm-1": null, "zero_point_energy_meV_per_atom": null, "vibrational_entropy_J_per_K_mol_atoms": null, "isochoric_heat_capacity_J_per_K_mol_atoms": null}, "ground_state": {"method": "r²SCAN", "program": "our DFT code", "energy_above_hull_meV_per_atom": 34, "magnetic_order": "none"}, "notes_on_the_results": {"notes": ["There are imaginary modes at 2 of the 6 wavevectors that were calculated. The lowest calculated mode is 35i cm⁻¹ at R. It has 100% of its kinetic energy on Ca. Ca moves furthest. So the crystal, as calculated, would distort at 0 K, unless zero-point motion prevents it. Heat can make such a structure stable, which harmonic phonons can't show.", "The sums over the modes don't count as values, since they need every mode to be real. With every imaginary mode, which is 0.7% of all, taken as a real one of the same size, the sums over the zone give a mean frequency of 181 cm⁻¹, a zero-point energy of 33.7 meV per atom, and at 298 K an entropy of 36.0 and a heat capacity of 22.9 J/(K·mol of atoms).", "The remaining notes are on the crystal's structure and ground state.", "Spin–orbit coupling takes the ground state's density of states at the Fermi level from 0.49 to 0.38 per eV per atom."]}, "run_times": {"this_property": ["Our DFT code, r²SCAN single point, 2 runs (5 atoms): 13 s (864 k-points) and 13 s (2,048 k-points) on 4 vCPUs.", "Our DFT code, r²SCAN single point, 18 runs: from 12 s (5 atoms, 864 k-points) to 59 s (20 atoms, 216 k-points) on 16 vCPUs, summing to 11 min.", "phonopy, phonon spectrum and thermal properties from given force constants (5 atoms): 2 s on 4 vCPUs (Intel Xeon).", "phonopy, phonon density of states from given force constants (5 atoms): 2 s on 4 vCPUs (Intel Xeon).", "phonopy, phonon dispersion from given force constants (5 atoms): 2 s on 4 vCPUs (Intel Xeon).", "Together these used 2.9 vCPU-hours."]}}